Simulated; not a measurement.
{"formula": "NbCoGa", "space_group": "P6_3/mmc", "property": "magnetic ground state among collinear orders", "method": {"name": "r²SCAN", "program": "dft", "known_error": "On metals of V to Ni other than oxides and halides in our tests, it told rightly whether a magnet has a net moment or is an antiferromagnet in 82 of 96, made strong magnets' net moments 14% too large on average, and gave moments to 13 of 22 that have no magnetic order. Its competing phases and elements may have used any of our builds. Put on one zero, their energies agreed within 0.13 meV per atom in nine of ten, but about one magnetic run in fifty ended in another state."}, "notes": ["The moments are spins alone, and a site's is that within a sphere whose radius is about 0.4 of its atom's shortest bond.", "r²SCAN puts the magnetic metals Cr, Fe and Co too low in energy beside many of their compounds, so one that has been made can seem unstable, most of all where that element is among its competing phases.", "Plain r²SCAN's moments in the antiferromagnetic metals that we tested were about right where the measured ones are large, but 1 to 2 μB too high where those are about 2 μB or less. Plain r²SCAN also gives moments, small or large, to many metals that have no magnetic order."], "caution": "Some of these results are doubtful; see the notes after them.", "structure": {"cell": {"a": 4.23, "c": 5.5}, "sites": [["Nb", "2a", 0, 0, 0], ["Co", "2c", "1/3", "2/3", 0.25], ["Ga", "2d", "1/3", "2/3", 0.75]], "relaxed_in": "r²SCAN", "starting_structure": "a calculated one from the Alexandria database"}, "values": {"magnetic_order": "antiferromagnetic", "kind_of_order_is_decided_in_this_method": true, "net_moment_μB_per_formula_unit": 0.0, "site_moments_μB": {"Co": [1.2, -1.2]}, "list_of_orders": [{"order": "the ground state's order (spins opposed in 2/3 of the Co–Co pairs at 3.67 Å and 2/3 at 4.23 Å)", "energy_meV_per_magnetic_atom": -51}, {"order": "spins opposed in all of the Co–Co pairs at 3.67 Å and none at 4.23 Å", "energy_meV_per_magnetic_atom": -47}, {"order": "spins opposed in half of the Co–Co pairs at 3.67 Å and 2/3 at 4.23 Å", "energy_meV_per_magnetic_atom": -31}, {"order": "spins opposed in 1/3 of the Co–Co pairs at 3.67 Å and 2/3 at 4.23 Å", "energy_meV_per_magnetic_atom": -21}, {"order": "parallel spins", "energy_meV_per_magnetic_atom": 0}]}, "ground_state": {"method": "r²SCAN", "program": "dft", "energy_above_hull_meV_per_atom": 124}, "notes_on_the_results": {"notes": ["By their coarse meshes of k-points, the list's energies can be several meV off.", "Another structure of this formula, one from Alexandria in space group P-62m, lies 67 meV per atom below the crystal.", "Spins are opposed in 2/3 of the Co–Co pairs at 3.68 Å and in 2/3 at 4.23 Å. The spins form alternating (110) layers, 2.1 Å apart.", "This is the lowest state found from seven collinear starts. The list's distances and energies, per Co, are from rougher runs with fewer k-points, on the structure relaxed from parallel spins. With the two compared states relaxed and with the full k-points, this state lies 52 meV per Co below parallel spins. The list leaves out further states, from −7.5 up.", "In its magnetic order, a distortion strains the crystal by up to 0.4% and shifts atoms by up to 0.02 Å, which is averaged out in the structure that is given."]}}